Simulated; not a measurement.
{"formula": "BaCu(CO3)F2", "space_group": "Pbcm", "property": "vacancy", "of": {"defect": "Ba vacancy", "charge": 0}, "method": {"name": "r²SCAN supercell, relaxed in a fixed cell", "program": "dft", "known_error": "In 25 pure metals the vacancy's energy was 0.3 eV from the measured one on average and up to 1.1 eV off, and five vacancies other than O's in compounds with a gap were 0.2 to 1.1 eV too low; no alloy or metallic compound was checked, and of magnetic compounds only two oxides, whose O vacancies were 0.3 and 0.9 eV too high."}, "notes": ["It is in a ferromagnetic supercell of 128 atoms that repeats every 12.8 Å.", "In the compound the chemical potential of Ba is at most its element's, and wherever it is lower, the vacancy costs less by as much.", "Only the neutral defect was calculated, though in a crystal with a gap a charged one may cost less.", "The remaining notes are on the crystal's structure and ground state.", "r²SCAN can choose the wrong magnetic order, or give one to a crystal that really has none."], "caution": "Some of these results are doubtful; see the notes after them.", "values": {"formation_energy_with_its_atom_put_in_its_element_eV": 9.62, "the_same_with_no_atom_moved_eV": 10.81, "element_as": "bcc Ba (space group Im-3m)", "change_of_net_moment_muB": 2.0}, "structure": {"cell": {"a": 4.91, "b": 8.521, "c": 9.537}, "sites": [["Ba", "4c", 0.2262, 0.25, 0], ["Cu", "4d", 0.256, 0.5868, 0.25], ["C", "4d", 0.2908, 0.9165, 0.25], ["O", "4d", 0.1185, 0.803, 0.25], ["O", "4d", 0.2105, 0.0577, 0.25], ["O", "4d", 0.4509, 0.3847, 0.25], ["F", "8e", 0.2605, 0.5854, 0.0495]], "relaxed_in": "r²SCAN", "starting_structure": "a measured one from the Crystallography Open Database"}, "ground_state": {"method": "r²SCAN", "program": "dft", "energy_above_hull_meV_per_atom": 0, "magnetic_order": "ferromagnetic", "kind_of_order_is_decided_in_this_method": false}, "notes_on_the_results": {"notes": ["Relaxing moves the nearest atoms: 6 F by 0.20 to 0.32 Å outwards; 6 O by 0.08 Å outwards on average.", "The crystal's gap in r²SCAN is 1.23 eV, and the vacancy leaves 2.0 holes in the valence band or near it. Further empty levels lie down to about 0.1 eV under the conduction band. Electrons or holes crowd the band of so small a cell, and an estimate of that, 0.22 eV, has been taken off the energy. Even so, the vacancy's energy can lie 0.5 eV from a lone one's.", "Many real oxides, nitrides and halides trap a hole on one or two anions beside a cation's vacancy, and a functional without exact exchange tends to spread it. So such a vacancy's empty levels may lie much deeper in the gap, and nothing here shows that it is a shallow acceptor.", "A learned potential (PET-OMat) gave DFT its first guess, and found no other low minimum by pushing the atoms around this vacancy. From the undistorted crystal, DFT reached the same energy. Four further starting structures for DFT had a new bond between two of the vacancy's anions. Those gave no clearly lower form.", "The remaining notes are on the crystal's structure and ground state.", "The magnetic order is undecided, since the lowest states are too close to rank with confidence.", "Without a U, the gap in r²SCAN of a compound with moments on an open d shell can be several times too narrow."]}, "run_times": {"this_property": ["The learned potential PET-OMat, relaxations of a supercell with a vacancy (127 atoms, 1 defect position): 1.8 min on 16 vCPUs (Intel Xeon).", "r²SCAN relaxation in a fixed cell, 7 runs (4 k-points, spin-polarised): from 1.7 min (127 atoms, 5 steps) to 4.6 min (127 atoms, 11 steps) on 16 vCPUs, summing to 21 min.", "r²SCAN single point, 9 runs (spin-polarised): from 41 s (127 atoms, 4 k-points) to 2.5 min (127 atoms, 16 k-points) on 16 vCPUs, summing to 12 min.", "r²SCAN single point (32 atoms, 16 k-points, spin-polarised): 24 s on 4 vCPUs (Intel Xeon).", "Together these used 9.3 vCPU-hours.", "Its runs, timed or not, include those on the perfect crystal, but not any shared ones behind its element's energy."]}}